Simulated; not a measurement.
{"subject": "A step of wet etching: the Si–O bond of Si(OSiH₃)F₂–OSiH₃, attacked in water by OH⁻, with no further water molecules", "context": "The cluster is a free molecule that stands for one site of SiO₂, with no lattice to hold it. The etchant is met in TMAH, KOH and ammonia baths. Clusters and etchants are crossed systematically, so this needn't be a workable etch, and one step's rate isn't a film's etch rate.", "cluster_smiles": "F[Si:1](F)(O[SiH3])[O:2][SiH3]", "etchant_smiles": "[OH-:3]", "numbered_atoms": "1 is the centre, 2 leaves it, and 3 or an atom like it attacks. Protons on N, O, S and halogens are free to move, so the names are of the starting forms.", "total_charge": -1, "method": {"search": "A learned potential (OrbMol-v2), with a correction for the solvent that we fitted to DFT, searched at random for the complexes, intermediates and saddles, with protons passing directly or by way of the other molecules. It kept only paths on which the named etchant breaks the named bond, though a water may bind the centre too, and which leave the cluster's other bonds whole. So an attack by another of the molecules, on another bond or on a capping group may be faster. Most of that search ran on a quicker network that we taught to copy the potential, which then refined the lowest. All structures are closed shells, so no path by way of radicals, or of the solid's own electrons and holes, was searched.", "structures_and_vibrations": "B3LYP-D4 in PySCF, in a C-PCM continuum of water with SMD's radii (but at least 2 Å for metals), then converged the lowest candidates, followed each saddle downhill to both its ends by relaxations in short steps, and gave the vibrations, by differences of its forces. Its basis is def2-SVP on H to F, and def2-TZVP on heavier atoms without the main groups' f functions, with diffuse functions on N, chalcogens and halogens. Every structure, vibration and energy here is from DFT or beyond. ", "energies": "Final energies are single points by PySCF, in the def2-TZVPD basis with density fitting, in SMD's continuum of water at 25 °C, with SMD18's radii for Br and I and at least 2 Å for each metal. Elements past Kr have def2's scalar-relativistic core potentials, and there is no other relativity, no spin–orbit coupling and no counterpoise correction. The second continuum is C-PCM, with 1.2 times the van der Waals radii (1.32 Å for H, and at least 2.4 Å for metals) and no surface tensions. The values in a vacuum are on the same structures. There most ions with two or more negative charges don't bind their last electrons, which only the basis holds in. CCSD(T) is a composite estimate of its basis limit in a vacuum, with ωB97M-V's solvation energy added: Hartree–Fock in quadruple zeta, MP2's correlation extrapolated from triple and quadruple zeta (both by PySCF), and Psi4's DLPNO-CCSD(T) less its local MP2 in triple zeta, with its normal cut-offs, but for a tight one on pairs and looser ones on triples. The bases are jun-cc-pV(n+d)Z for H, B to F and Al to Cl, cc-pwCVnZ for the d block, and aug-cc-pwCVnZ less its highest diffuse shell for the heavier p block, with core potentials from Cu on. The d block's outer cores and the heavier p block's d shells are correlated, and other cores are frozen. On 14 small reactions of ours, the local approximation was 0.014 eV (0.6% of their mean size) from canonical CCSD(T) on average, and at most 0.04 eV (3%), and bound every complex a little too weakly.", "charges_and_bond_orders": "Charges, Wiberg's bond orders (both in intrinsic atomic orbitals) and frontier levels are ωB97M-V's in SMD. Atoms are numbered by their lines in that point's own structure, and angles are in degrees.", "free_energies": "A free energy adds to each method's energy the zero-point and thermal terms of a rigid rotor and harmonic oscillator, with Grimme's free-rotor entropy for soft modes, at 1 mol/L. Each state is the lowest arrangement that was found for it, with no symmetry number or entropy of conformers, so values are for one bond. Changes of conformer and of hydrogen bonds, the moves of protons away from an intermediate's centre or within the reactants' and products' complexes, and a metal's uptake of water are all taken to be fast.", "barriers_and_rates": "The barrier is the largest rise in free energy along the path, from the separate reactants, their complex, or any intermediate that is reached before that rise's top. B3LYP-D4, with estimated thermal terms, judges which minima off the path are so reached. But where such a minimum seemed deep enough to raise the barrier, and its way in lay within about 30 kJ/mol of that top, ωB97M-V at 25 °C settles it for all methods. Every method's barrier is along the path that is lowest by ωB97M-V, which needn't be its own lowest. Rates are Eyring's, with no tunnelling or recrossing. The continuum is that of pure water at 25 °C at every temperature, which is a rough stand-in for a hot or concentrated bath, and its own entropy is counted in the energy. Bringing molecules together costs a gas's entropy here, so a barrier from the separate reactants probably grows too fast with temperature, by roughly 15 kJ/mol in 100 K, and these rates give no reliable activation energy."}, "known_errors": "These calculations missed their check against measurements, in every method. On 31 measured rates of molecules in water, ωB97M-V's barriers are 13 kJ/mol (17%) off on average, which is over a hundredfold in rate. It orders 49 of 53 clearly different pairs of molecules' rates rightly, but its differences are about as far off as the measured ones are large. Against 19 etch rates of Si, Ge and their compounds, each taken as one site's barrier, it's 27 kJ/mol (30%) off, and orders only 16 of 21 clear pairs rightly, so it doesn't predict selectivities. Its 22 activation energies are 30 kJ/mol (51%) too low on average. No molecule tested an oxidation, fluoride's attack on Si, or any bond of Si or Ge but Si–O, and nothing tested HfO₂, ZrO₂, a low-k film or any III–V compound but AlN. For Si–O bonds, ωB97M-V's barriers are 13 kJ/mol (19%) too high on average for four methylsiloxanes with H₃O⁺ and OH⁻, but 30 (30%) too low against six etch rates of silica. The continuum alone hydrates a small ion too weakly, so with few waters the separate reactants lie too high, by tens of kJ/mol where there are none, and the levels above them are too low. The barrier can still be much higher, with so little water to carry a proton or hydrate the group that leaves. Water's own path also runs in such a bath, so a barrier above water's doesn't mean that this etchant slows the step. In our own tests, three new searches in place of the one, with an earlier and less thorough way of following them up, moved 102 barriers by 4 kJ/mol (6%) on average, 13 of them by over 10, and by at most 26. Converging and vibrating the structures again in a triple-zeta basis on every atom moved 21 smaller cases' barriers by 1.2 kJ/mol (1.4%) on average, and by at most 4. The forces leave out the grid's response. Adding it, on a finer grid, moved 34 structures' free energies by 0.3 kJ/mol on average (0.4% of a typical barrier), and by at most 3.", "separate_reactants": {"about": "The zero of every level is the cluster alone at 1 mol/L, and the etchant together with its waters at 1 mol/L, each in the continuum.", "cluster": {"centre": "Si2", "centre's_charge": 2.09, "centre's_neighbours": [{"atoms": "Si2–O6", "group": "O(Si), which leaves", "length_ang": 1.59, "bond_order": 0.78, "charge": -1.02, "hydrogen_bonds_accepted": 0}, {"atoms": "Si2–F1", "group": "F", "length_ang": 1.597, "bond_order": 0.64, "charge": -0.58, "hydrogen_bonds_accepted": 0, "angle_from_the_leaving_atom": 109}, {"atoms": "Si2–F3", "group": "F", "length_ang": 1.596, "bond_order": 0.64, "charge": -0.58, "hydrogen_bonds_accepted": 0, "angle_from_the_leaving_atom": 109}, {"atoms": "Si2–O4", "group": "O(Si)", "length_ang": 1.589, "bond_order": 0.78, "charge": -1.02, "hydrogen_bonds_accepted": 0, "angle_from_the_leaving_atom": 115}], "highest_filled_eV": -11.351, "lowest_empty_eV": 0.655, "imaginary_modes_counted_as_real_per_cm": ["36i"]}, "etchant_with_its_waters": {"molecules": "OH⁻", "highest_filled_eV": -9.125}}, "mechanism": "associative: the centre takes a new group, and the bond breaks afterwards", "lowest_path_found": [{"point": "the reactants' complex", "molecules": "Si₃H₆O₂F₂ + OH⁻", "free_energy_at_25_C_kJ_per_mol": {"ωB97M-V": 17.7, "PBE0-D3(BJ)": 20.3, "r²SCAN-D4": 14.8, "LC-ωPBE-D3(BJ)": 21.2, "CCSD(T)": 20.1, "ωB97M-V in C-PCM": 21.4}, "energy_without_thermal_terms_by_ωB97M-V_kJ_per_mol": -14.2, "centre": "Si2", "centre's_charge": 2.07, "centre's_neighbours": [{"atoms": "Si2–O6", "group": "O(Si), which leaves", "length_ang": 1.589, "bond_order": 0.78, "charge": -1.02, "hydrogen_bonds_accepted": 0}, {"atoms": "Si2–F1", "group": "F", "length_ang": 1.598, "bond_order": 0.64, "charge": -0.58, "hydrogen_bonds_accepted": 0, "angle_from_the_leaving_atom": 108}, {"atoms": "Si2–F3", "group": "F", "length_ang": 1.597, "bond_order": 0.64, "charge": -0.57, "hydrogen_bonds_accepted": 0, "angle_from_the_leaving_atom": 110}, {"atoms": "Si2–O4", "group": "O(Si)", "length_ang": 1.589, "bond_order": 0.78, "charge": -1.02, "hydrogen_bonds_accepted": 0, "angle_from_the_leaving_atom": 116}]}, {"point": "saddle 1", "what": "Between the two ends of its descents, Si2–O8 forms.", "unstable_mode_per_cm": "140i", "that_mode_mostly_changes": ["Si2–O8"], "free_energy_at_25_C_kJ_per_mol": {"ωB97M-V": 37.2, "PBE0-D3(BJ)": 41.5, "r²SCAN-D4": 34.0, "LC-ωPBE-D3(BJ)": 44.2, "CCSD(T)": 42.8, "ωB97M-V in C-PCM": 33.8}, "energy_without_thermal_terms_by_ωB97M-V_kJ_per_mol": 2.5, "centre": "Si2", "centre's_charge": 2.04, "centre's_neighbours": [{"atoms": "Si2–O6", "group": "O(Si), which leaves", "length_ang": 1.601, "bond_order": 0.76, "charge": -1.01, "hydrogen_bonds_accepted": 0}, {"atoms": "Si2–F1", "group": "F", "length_ang": 1.597, "bond_order": 0.64, "charge": -0.57, "hydrogen_bonds_accepted": 0, "angle_from_the_leaving_atom": 114}, {"atoms": "Si2–F3", "group": "F", "length_ang": 1.594, "bond_order": 0.64, "charge": -0.57, "hydrogen_bonds_accepted": 0, "angle_from_the_leaving_atom": 115}, {"atoms": "Si2–O4", "group": "O(Si)", "length_ang": 1.62, "bond_order": 0.72, "charge": -1.03, "hydrogen_bonds_accepted": 0, "angle_from_the_leaving_atom": 108}, {"atoms": "Si2–O8", "group": "OH", "length_ang": 2.869, "bond_order": 0.13, "charge": -1.25, "hydrogen_bonds_accepted": 0, "angle_from_the_leaving_atom": 75}]}, {"point": "intermediate 1", "what": "an adduct", "molecules": "Si₃H₇O₃F₂⁻", "free_energy_at_25_C_kJ_per_mol": {"ωB97M-V": -109.8, "PBE0-D3(BJ)": -104.4, "r²SCAN-D4": -113.5, "LC-ωPBE-D3(BJ)": -106.7, "CCSD(T)": -101.5, "ωB97M-V in C-PCM": -137.0}, "energy_without_thermal_terms_by_ωB97M-V_kJ_per_mol": -163.4, "centre": "Si2", "centre's_charge": 1.94, "centre's_neighbours": [{"atoms": "Si2–O6", "group": "O(Si), which leaves", "length_ang": 1.671, "bond_order": 0.66, "charge": -1.03, "hydrogen_bonds_accepted": 0}, {"atoms": "Si2–F1", "group": "F", "length_ang": 1.768, "bond_order": 0.44, "charge": -0.65, "hydrogen_bonds_accepted": 0, "angle_from_the_leaving_atom": 90}, {"atoms": "Si2–F3", "group": "F", "length_ang": 1.698, "bond_order": 0.49, "charge": -0.66, "hydrogen_bonds_accepted": 0, "angle_from_the_leaving_atom": 91}, {"atoms": "Si2–O4", "group": "O(Si)", "length_ang": 1.67, "bond_order": 0.66, "charge": -1.03, "hydrogen_bonds_accepted": 0, "angle_from_the_leaving_atom": 118}, {"atoms": "Si2–O8", "group": "OH", "length_ang": 1.675, "bond_order": 0.71, "charge": -0.92, "hydrogen_bonds_accepted": 0, "angle_from_the_leaving_atom": 121}]}, {"point": "saddle 2", "what": "Between the two ends of its descents, Si2–O6 breaks and H15 moves from O8 to O6.", "unstable_mode_per_cm": "155i", "that_mode_mostly_changes": ["Si2–O6", "O6–H15"], "free_energy_at_25_C_kJ_per_mol": {"ωB97M-V": -38.1, "PBE0-D3(BJ)": -36.8, "r²SCAN-D4": -46.5, "LC-ωPBE-D3(BJ)": -30.8, "CCSD(T)": -31.6, "ωB97M-V in C-PCM": -67.3}, "energy_without_thermal_terms_by_ωB97M-V_kJ_per_mol": -86.5, "centre": "Si2", "centre's_charge": 2.03, "centre's_neighbours": [{"atoms": "Si2–O6", "group": "O(Si), which leaves", "length_ang": 2.57, "bond_order": 0.11, "charge": -1.11, "hydrogen_bonds_accepted": 1}, {"atoms": "Si2–F1", "group": "F", "length_ang": 1.615, "bond_order": 0.61, "charge": -0.6, "hydrogen_bonds_accepted": 0, "angle_from_the_leaving_atom": 172}, {"atoms": "Si2–F3", "group": "F", "length_ang": 1.607, "bond_order": 0.62, "charge": -0.58, "hydrogen_bonds_accepted": 0, "angle_from_the_leaving_atom": 84}, {"atoms": "Si2–O4", "group": "O(Si)", "length_ang": 1.611, "bond_order": 0.75, "charge": -1.02, "hydrogen_bonds_accepted": 0, "angle_from_the_leaving_atom": 80}, {"atoms": "Si2–O8", "group": "OH", "length_ang": 1.62, "bond_order": 0.79, "charge": -0.94, "hydrogen_bonds_accepted": 0, "angle_from_the_leaving_atom": 69}], "other_changing_bonds": [{"atoms": "O6–H15", "length_ang": 1.674, "bond_order": 0.12}]}, {"point": "the products' complex", "molecules": "Si₂H₃O₂F₂⁻ + SiH₄O", "free_energy_at_25_C_kJ_per_mol": {"ωB97M-V": -72.7, "PBE0-D3(BJ)": -77.0, "r²SCAN-D4": -82.0, "LC-ωPBE-D3(BJ)": -70.9, "CCSD(T)": -68.6, "ωB97M-V in C-PCM": -97.3}, "energy_without_thermal_terms_by_ωB97M-V_kJ_per_mol": -116.1, "centre": "Si2", "centre's_charge": 1.98, "centre's_neighbours": [{"atoms": "Si2–O6", "group": "OH(Si), which leaves", "length_ang": 3.59, "bond_order": 0, "charge": -0.96, "hydrogen_bonds_accepted": 0}, {"atoms": "Si2–F1", "group": "F", "length_ang": 1.622, "bond_order": 0.6, "charge": -0.6, "hydrogen_bonds_accepted": 0}, {"atoms": "Si2–F3", "group": "F", "length_ang": 1.625, "bond_order": 0.59, "charge": -0.6, "hydrogen_bonds_accepted": 0}, {"atoms": "Si2–O4", "group": "O(Si)", "length_ang": 1.626, "bond_order": 0.7, "charge": -1.03, "hydrogen_bonds_accepted": 0}, {"atoms": "Si2–O8", "group": "O", "length_ang": 1.557, "bond_order": 1.08, "charge": -1.12, "hydrogen_bonds_accepted": 1}]}], "barrier": {"at_25_C_kJ_per_mol": {"ωB97M-V": 71.7, "PBE0-D3(BJ)": 67.6, "r²SCAN-D4": 67.0, "LC-ωPBE-D3(BJ)": 75.9, "CCSD(T)": 69.9, "ωB97M-V in C-PCM": 69.7}, "range_over_the_methods_kJ_per_mol": 8.9, "that_range_as_percent_of_ωB97M-V's_barrier": 12, "by_ωB97M-V_it_runs": "from intermediate 1 to saddle 2", "its_parts_by_ωB97M-V_kJ_per_mol": {"energy_in_a_vacuum": 42.0, "the_continuum": 34.9, "zero_point_energy": -4.6, "thermal_enthalpy": -0.5, "minus_T_times_entropy": -0.1}, "the_same_rise_by_the_structures'_B3LYP-D4_kJ_per_mol": 68.7}, "rates": [{"celsius": 25, "barrier_by_ωB97M-V_kJ_per_mol": 71.7, "log10_of_the_rate_per_second_with_1_mol_per_L_of_etchant": {"ωB97M-V": 0.2, "PBE0-D3(BJ)": 1.0, "r²SCAN-D4": 1.1, "LC-ωPBE-D3(BJ)": -0.5, "CCSD(T)": 0.6, "ωB97M-V in C-PCM": 0.6}}, {"celsius": 80, "barrier_by_ωB97M-V_kJ_per_mol": 71.9, "log10_of_the_rate_per_second_with_1_mol_per_L_of_etchant": {"ωB97M-V": 2.2, "PBE0-D3(BJ)": 2.8, "r²SCAN-D4": 2.9, "LC-ωPBE-D3(BJ)": 1.6, "CCSD(T)": 2.5, "ωB97M-V in C-PCM": 2.5}}], "net_reaction": {"about": "That bond's reaction with the neutral reagent, between separate molecules in the continuum with no explicit water, each at 1 mol/L but for water, which is pure. Against eight measured equilibria, ωB97M-V's net reactions are 28 kJ/mol (109%) too favourable for the four in which HF replaces a borate's OH, and 6 (47%) off on average for the rest.", "smiles": "F[Si](F)(O[SiH3])O[SiH3] + O >> O[SiH3] + O[Si](F)(F)O[SiH3]", "free_energy_at_25_C_kJ_per_mol": {"ωB97M-V": 6.5, "PBE0-D3(BJ)": 7.6, "r²SCAN-D4": 5.5, "LC-ωPBE-D3(BJ)": 9.4, "CCSD(T)": 9.1, "ωB97M-V in C-PCM": 7.0}, "energy_without_thermal_terms_by_ωB97M-V_kJ_per_mol": 17.1}, "starts_in_the_search": 12006, "series": ["Si–OSiH₃, with F or OSiH₃ on the centre, in which what changes is the number of OSiH₃ groups on the centre", "Si(OSiH₃)–OSiH₃, with OH or F on the centre, in which what changes is the number of F groups on the centre", "Si(OSiH₃)F₂–OSiH₃ with each etchant"], "structures_ang": {"the separate cluster": ["F 0.261 2.665 0.626", "Si -0.542 1.388 0.104", "F -1.991 1.951 -0.260", "O 0.155 0.840 -1.214", "Si 0.895 -0.224 -2.245", "O -0.681 0.331 1.283", "Si -0.407 -1.057 2.145", "H 0.279 -0.064 -3.579", "H 0.693 -1.600 -1.737", "H 2.336 0.105 -2.293", "H 0.588 -1.880 1.422", "H 0.105 -0.674 3.479", "H -1.691 -1.781 2.269"], "the reactants' complex": ["F 0.308 0.445 -2.994", "Si -0.123 0.557 -1.459", "F -1.059 1.850 -1.414", "O -0.964 -0.737 -1.082", "Si -1.603 -1.934 -0.132", "O 1.183 0.808 -0.588", "Si 2.206 0.671 0.707", "O -1.249 1.318 2.007", "H -1.719 -3.146 -0.972", "H -2.937 -1.505 0.339", "H -0.699 -2.182 1.012", "H 3.568 0.459 0.169", "H 2.152 1.927 1.485", "H 1.796 -0.482 1.536", "H -0.858 1.950 1.388"], "saddle 1": ["F 0.954 -0.175 -2.036", "Si 0.977 0.044 -0.455", "F 2.447 0.425 0.030", "O 0.144 1.412 -0.216", "Si -1.207 2.327 -0.445", "O 0.274 -1.128 0.378", "Si -0.908 -1.545 1.460", "O 2.598 -2.271 -0.951", "H -0.913 3.379 -1.447", "H -2.318 1.472 -0.926", "H -1.570 2.950 0.848", "H -0.265 -1.923 2.737", "H -1.656 -2.692 0.900", "H -1.816 -0.391 1.665", "H 3.262 -1.885 -1.540"], "intermediate 1": ["F 0.059 0.268 -1.157", "Si 1.084 -0.319 0.159", "F 2.101 -0.884 1.395", "O 0.734 1.059 1.036", "Si -0.235 2.358 0.761", "O 0.074 -1.636 0.348", "Si -1.353 -2.062 -0.347", "O 2.382 -0.363 -0.900", "H -1.656 1.966 0.589", "H -0.132 3.230 1.958", "H 0.202 3.140 -0.423", "H -1.213 -2.321 -1.802", "H -1.788 -3.321 0.309", "H -2.404 -1.036 -0.133", "H 2.145 -0.078 -1.794"], "saddle 2": ["F -1.912 2.593 1.073", "Si -0.892 1.509 0.448", "F 0.309 1.573 1.514", "O -1.703 0.121 0.563", "Si -1.556 -1.472 0.109", "O 0.699 -0.035 -0.853", "Si 2.155 -0.395 -0.285", "O -0.532 2.135 -1.003", "H -1.581 -1.640 -1.358", "H -0.393 -2.132 0.734", "H -2.784 -2.103 0.660", "H 2.136 -0.965 1.101", "H 2.873 -1.415 -1.120", "H 3.082 0.784 -0.218", "H 0.099 1.441 -1.365"], "the products' complex": ["F 0.255 1.419 2.990", "Si -0.052 1.466 1.398", "F 0.773 2.794 0.958", "O 0.769 0.215 0.761", "Si 2.148 -0.313 0.034", "O -2.502 -0.050 -0.744", "Si -1.551 -1.257 -1.321", "O -1.570 1.524 1.057", "H 2.386 0.449 -1.215", "H 1.980 -1.750 -0.275", "H 3.300 -0.129 0.950", "H -0.335 -0.740 -2.004", "H -2.361 -2.011 -2.311", "H -1.113 -2.192 -0.251", "H -2.127 0.575 -0.027"]}, "run_times": ["search by a learned potential (OrbMol-v2) plus a model of solvation, 2 runs (13 to 15 atoms): 125 to 1,587 s each on 16 vCPUs (AMD EPYC).", "convergence of saddles, with the descents to their ends, by B3LYP-D4 in C-PCM water, in PySCF, 2 runs (15 atoms): 249 to 488 s each on 8 vCPUs (AMD EPYC).", "relaxation of the lowest candidates by B3LYP-D4 in C-PCM water, in PySCF, 4 runs (15 atoms): 51 to 252 s each on 8 vCPUs (AMD EPYC).", "vibrations by B3LYP-D4 in C-PCM water, in PySCF, 6 runs (13 to 15 atoms): 110 to 231 s each on 16 vCPUs (AMD EPYC, Intel Xeon).", "relaxation of the lowest candidates by B3LYP-D4 in C-PCM water, in PySCF, 5 runs (2 to 13 atoms): 13 to 294 s each on 4 vCPUs (AMD EPYC).", "search by a learned potential (OrbMol-v2) plus a model of solvation, 4 runs (2 to 10 atoms): 10 to 237 s each on 4 vCPUs (AMD EPYC, Intel Xeon).", "vibrations by B3LYP-D4 in C-PCM water, in PySCF, 4 runs (2 to 10 atoms): 4 to 150 s each on 4 vCPUs (AMD EPYC, Intel Xeon).", "def2-TZVPD single points in PySCF, in four functionals in SMD water, and in ωB97M-V also in C-PCM and a vacuum, 10 runs (2 to 15 atoms): 11 to 305 s each on 4 vCPUs (AMD EPYC, Intel Xeon)."]}